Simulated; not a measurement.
{"formula": "Rb2CaCdCl6", "space_group": "Fm-3m", "property": "electric field gradients and quadrupole couplings", "method": {"name": "r²SCAN+rVV10", "program": "dft", "known_error": "In our tests on 74 crystals, 83 quadrupole couplings of various elements lay typically 10% from the measured ones, and within 25% four times in five, though small ones can be far off."}, "notes": ["The gradients are for atoms at rest. Vzz is the tensor's principal value of largest size. A coupling is the size of eQVzz/h, for the isotope's tabulated quadrupole moment Q (Stone, IAEA, INDC(NDS)-0833, 2021).", "The remaining notes are on the crystal's structure and ground state.", "The gap of a halide in r²SCAN+rVV10 is typically 25 to 35% too narrow, by our tests."], "structure": {"cell": {"a": 10.505}, "sites": [["Rb", "8c", 0.25, 0.25, 0.25], ["Ca", "4a", 0, 0, 0], ["Cd", "4b", 0.5, 0.5, 0.5], ["Cl", "24e", 0.2535, 0, 0]], "relaxed_in": "r²SCAN+rVV10", "starting_structure": "a calculated one from the Alexandria database"}, "values": {"sites": {"Rb": {"Vzz_1e21_V_per_m2": 0.0}, "Ca": {"Vzz_1e21_V_per_m2": 0.0}, "Cd": {"Vzz_1e21_V_per_m2": 0.0}, "Cl": {"Vzz_1e21_V_per_m2": 7.01, "asymmetry": 0.0, "Vzz_axis": "along ⟨100⟩ (along its bonds to Ca and Cd)", "isotope": "35Cl", "quadrupole_coupling_size_MHz": 13.9, "highest_NQR_line_MHz": 6.93}}}, "ground_state": {"method": "r²SCAN+rVV10", "program": "dft", "energy_above_hull_meV_per_atom": 24, "magnetic_order": "none"}, "notes_on_the_results": {"notes": ["Among the atoms of Cl, Vzz lies along 3 different directions.", "By Löwdin's projections, Cl's p orbital along the axis of Vzz holds 1.82 electrons, and the two across it 1.93 each on average. These counts move charge from anions to cations, so they compare only between sites with like neighbours, and to about 0.03 electron. In our tests an imbalance of under 0.2 electron followed the gradient poorly."]}, "run_times": {"this_property": ["r²SCAN+rVV10 single point with electric field gradients (10 atoms, 5×5×5 k-mesh): 14 s on 4 vCPUs (Intel Xeon).", "r²SCAN+rVV10 single point (10 atoms, 5×5×5 k-mesh): 15 s on 4 vCPUs (Intel Xeon).", "Together these used 1.9 vCPU-minutes."]}}